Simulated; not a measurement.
{"reaction": "[Rh(NH₃)₂(H₂O)₄]³⁺ + NH₃ ⇌ [Rh(NH₃)₃(H₂O)₃]³⁺ + H₂O", "what": "Binding of NH₃, to give Rh(III) with 3 × ammonia, at a net charge of +3", "ligand": {"name": "ammonia", "as_a_neutral_molecule": "NH₃", "SMILES_without_its_movable_protons,_and_with_its_donors_numbered": "[NH3:1]"}, "about": "An equilibrium in water at 25 °C and infinite dilution, of the sort that decides what wet etches, cleans and polishes dissolve and keep in solution. A complex here has one central atom, and is given in its lowest form found, with whatever number of bound waters that has. Ions and ligands are crossed to fill series, so many of these species would really precipitate, polymerise or react further, or form too slowly to be seen, and none of that is considered.", "series": ["Binding of NH₃, to give M(III) with 3 × ammonia, at a net charge of +3", "Binding of L, with a charge of 0, to give Rh(III) with 3 × L, at a net charge of +3", "Binding of NH₃, to give Rh(III) with n × ammonia, at a net charge of +3"], "method": {"solvent": "There are two models of the water, both inside a continuum. The fuller one gives each solute 12 explicit outer waters, beyond any that are bound to its centre. The other has no outer waters. The continuum has no hydrogen bonds, and hydrates small or highly charged ions too weakly, so without outer waters a reaction that neutralises charge is often too favourable by many powers of ten.", "structures": "The learned potential OrbMol-v2, with a cheap continuum and corrections from DFT, searched the number of bound waters, the donors, the protons' places, the shape and the conformation. The lowest forms were then relaxed in B3LYP-D4 by PySCF, in C-PCM water with SMD's radii, with def2-SVP on H to F, def2-TZVP on heavier atoms (less the main groups' f functions), and diffuse functions on N, chalcogens and halogens. They were ranked by their free energy in ωB97M-V, the main method, less 8 kJ/mol for each bound water, which is our estimate of its gain from outer waters. The lowest was given outer waters, as were any close second and any likely form with one or two more bound waters, which may last only among outer ones. The lowest of those was then taken, by that method and the potential's vibrations, or by DFT's own where those were in doubt. It's used in every method. The model with no outer waters uses the form from which that cluster was begun, which needn't be its own lowest. Except under its clusters, a species is described below as it is with no outer waters.", "outer_waters": "The learned potential searched about 250 arrangements of the outer waters on that form, and B3LYP-D4 relaxed the whole of the likeliest cluster in which the solute keeps its protons and ligands. Its vibrations are from one-sided differences of DFT's forces, less the potential's estimate of their anharmonic error. A solute X has the chemical potential of X(H₂O)₁₂, less that of (H₂O)₁₂ at a twelfth of the liquid's concentration. One minimum so stands for the liquid's many arrangements. Bound waters may come off as it relaxes, which leaves more than 12 outer ones, and those further ones are subtracted at water's own chemical potential. The solute's conformation isn't searched again among the waters, so it may keep an inner hydrogen bond that they would really open. A free ligand, or an ion with only water's ligands, usually has the mean of two or three independent searches. Any CCSD(T) value with outer waters is ωB97M-V's, plus what CCSD(T) changes in the reaction without them, in which each proton is for this counted as H₃O⁺ less H₂O. There is none if a species has another form among the waters.", "free_energies": "All methods share the terms for nuclear motion: a rigid rotor with B3LYP-D4's unscaled harmonic vibrations, from differences of its forces, with Grimme's free-rotor entropy for modes under about 100 cm⁻¹. Small imaginary wavenumbers, which waters' nearly free turns often give, count as real. The terms include the spin's multiplicity and the symmetry number, which for a complex and its clusters is that of its donors on the nearest ideal polyhedron, halved if it's chiral and its ligand isn't. A linear complex has the whole molecule's, if that is larger. Other forms, conformers and orbital degeneracy aren't counted. Solutes are at 1 mol/L, and water is the pure liquid.", "energies": "Final energies are single points by PySCF, in the def2-TZVPD basis with density fitting, in SMD's continuum of water at 25 °C, with SMD18's radii for Br and I and at least 2 Å for each metal. Elements past Kr have def2's scalar-relativistic core potentials, and there is no other relativity, no spin–orbit coupling and no counterpoise correction. The second continuum is C-PCM, with 1.2 times the van der Waals radii (1.32 Å for H, and at least 2.4 Å for metals) and no surface tensions. The values in a vacuum are on the same structures. There most ions with two or more negative charges don't bind their last electrons, which only the basis holds in. CCSD(T) is a composite estimate of its basis limit in a vacuum, with ωB97M-V's solvation energy added: Hartree–Fock in quadruple zeta, MP2's correlation extrapolated from triple and quadruple zeta (both by PySCF), and Psi4's DLPNO-CCSD(T) less its local MP2 in triple zeta, with its normal cut-offs, but for a tight one on pairs and looser ones on triples. The bases are jun-cc-pV(n+d)Z for H, B to F and Al to Cl, cc-pwCVnZ for the d block, and aug-cc-pwCVnZ less its highest diffuse shell for the heavier p block, with core potentials from Cu on. The d block's outer cores and the heavier p block's d shells are correlated, and other cores are frozen. On 14 small reactions of ours, the local approximation was 0.014 eV (0.6% of their mean size) from canonical CCSD(T) on average, and at most 0.04 eV (3%), and bound every complex a little too weakly.", "water": "With outer waters, a water molecule's chemical potential is the step from (H₂O)₁₂ to (H₂O)₁₃, by the means of about 16 searches of each. Without them, it's that of one molecule in the continuum, at 55.34 mol/L.", "properties": "Charges, spins and Wiberg's bond orders are of ωB97M-V's orbitals in SMD, in intrinsic atomic orbitals that are built on the free atoms' Hartree–Fock orbitals. The frontier levels are that calculation's too, where the lowest empty one is often a diffuse state, and the dipole is about the centre of mass.", "tests": "Of 464 species that were searched again with twice the starts, 13 came out over 14 kJ/mol lower with outer waters, which is 2.5 powers of ten in a constant, and 13 as much higher. The largest fall was 25 kJ/mol. Of 925 searches of outer waters on ions that had several, 1 ended over 25 kJ/mol above their middle one, or the lower of two. Such a stray is left out, but wouldn't be noticed in a complex with a ligand, which nearly always has only one. In 189 reactions with no outer waters, ωB97M-V/def2-QZVPPD was 2.9 kJ/mol from the main method on average (4.2% of their free energies' mean size). In 189 reactions with no outer waters, ωB97M-V by Psi4 was 0.9 kJ/mol from the main method on average (1.3% of their free energies' mean size).", "runs": "The runs below include those on rival forms, whose warnings needn't apply to the forms that are used."}, "results": [{"model": "with 12 outer waters", "equation": "[Rh(NH₃)₂(H₂O)₄]³⁺ + NH₃ ⇌ [Rh(NH₃)₃(H₂O)₃]³⁺ + H₂O", "known_error": "Against 553 binding constants that were measured, or follow from measured constants, ωB97M-V's values with 12 outer waters were 2.5 powers of ten off on average (50% of their mean size), with a mean error of +1.8. The other methods' average misses were: PBE0-D3(BJ) 3.3, r²SCAN-D4 2.9, CCSD(T) 2.5 (on 131). Between like-charged cases that differ only in the ion or the ligand, the 2741 changes were off by 67% of their measured mean size, and 92% of the 1754 of a power of ten or more had the right sign. Within one oxidation state, the 2708 changes were off by 67% of their measured mean size, and 92% of the 1736 of a power of ten or more had the right sign. The check of ωB97M-V, whose marks were 2 powers of ten, 50% and 85%, was missed. For the 270 with a ligand that we class, like this one, as binding by one donor, the mean error was +0.3, with a standard deviation of 1.9. For the 23 with this ligand, the mean error was +1.3, with a standard deviation of 1.1. Too few have this case's charges or this ion to give an error for those.", "scatter": "Independent searches of one solute's outer waters scatter by about 6 kJ/mol, which here is a standard deviation of about 1.5 in the value.", "log₁₀ K of binding": {"ωB97M-V": 8.5, "PBE0-D3(BJ)": 9.1, "r²SCAN-D4": 7.7, "CCSD(T)": 9.4}, "agreement": "The 4 methods agree in sign, and span 1.7, or 20% of ωB97M-V's value. They share the structures and the model of the water, whose errors aren't in that spread."}, {"model": "with no outer waters", "equation": "[Rh(NH₃)₂(H₂O)₄]³⁺ + NH₃ ⇌ [Rh(NH₃)₃(H₂O)₃]³⁺ + H₂O", "known_error": "Against 553 binding constants that were measured, or follow from measured constants, ωB97M-V's values with no outer waters were 9.3 powers of ten off on average (185% of their mean size), with a mean error of +9.3. The other methods' average misses were: PBE0-D3(BJ) 10.0, r²SCAN-D4 10.1, LC-ωPBE-D3(BJ) 10.4, CCSD(T) 9.1 (on 188). Between like-charged cases that differ only in the ion or the ligand, the 2741 changes were off by 121% of their measured mean size, and 93% of the 1754 of a power of ten or more had the right sign. Within one oxidation state, the 2708 changes were off by 120% of their measured mean size, and 93% of the 1736 of a power of ten or more had the right sign. The check of ωB97M-V, whose marks were 2 powers of ten, 50% and 85%, was missed. For the 270 with a ligand that we class, like this one, as binding by one donor, the mean error was +6.9, with a standard deviation of 5.1. For the 23 with this ligand, the mean error was +3.0, with a standard deviation of 1.5. Too few have this case's charges or this ion to give an error for those.", "log₁₀ K of binding": {"ωB97M-V": 12.1, "PBE0-D3(BJ)": 13.4, "r²SCAN-D4": 12.6, "LC-ωPBE-D3(BJ)": 13.3, "CCSD(T)": 13.0}, "agreement": "The 5 methods agree in sign, and span 1.3, or 11% of ωB97M-V's value. They share the structures and the model of the water, whose errors aren't in that spread.", "in_another_continuum": {"ωB97M-V in C-PCM": 13.6}}], "free_energy's_parts_kJ_per_mol": {"ωB97M-V energy in a vacuum": -107.3, "ωB97M-V SMD solvation": 18.6, "B3LYP-D4 nuclear motion, with spin and symmetry": 19.6, "total with no outer waters": -69.1, "ωB97M-V change to the model with outer waters": 20.9, "total with 12 outer waters": -48.3}, "species": [{"species": "[Rh(NH₃)₂(H₂O)₄]³⁺", "spin": "singlet", "spins_tried": ["singlet"], "coordination_number": 6, "shape": "octahedral", "opposite_each_other": ["H₂O and H₂O", "H₂O and NH₃", "H₂O and NH₃"], "bonds_to_the_centre": [{"donor": "NH₃", "B3LYP-D4_lengths_Å": [2.028, 2.03], "ωB97M-V_bond_orders": [0.53, 0.53]}, {"donor": "H₂O", "B3LYP-D4_lengths_Å": [2.051, 2.052, 2.1, 2.101], "ωB97M-V_bond_orders": [0.35, 0.35, 0.28, 0.28]}], "ωB97M-V_charges_e": {"Rh": 1.34, "NH₃, on average": 0.39, "H₂O, on average": 0.22}, "most_positive_proton": {"on": "O", "ωB97M-V_charge_e": 0.455, "B3LYP-D4_bond_length_Å": 0.976}, "ωB97M-V_levels_eV": {"highest filled": -11.526, "lowest empty": -0.371}, "ωB97M-V_dipole_D": 3.38, "ωB97M-V_SMD_solvation_energy_kJ_per_mol": -1940.8, "CCSD_T1_diagnostic": 0.0167, "B3LYP-D4_zero_point_energy_kJ_per_mol": 482.7, "symmetry_number": 2, "searched": {"relaxations by the learned potential": 176, "constitutions ranked by DFT": 3, "forms that DFT began to relax": 7}, "its_clusters_with_outer_waters": [{"hydrogen_bonds_given_to_the_outer_waters": 11, "hydrogen_bonds_taken_from_them": 2, "ωB97M-V_charge_on_them_e": 0.71, "B3LYP-D4_bonds_to_the_centre_Å": {"NH₃": [2.033, 2.036], "H₂O": [2.052, 2.059, 2.106, 2.113]}, "ωB97M-V_chemical_potential_less_that_with_no_outer_waters_kJ_per_mol": -60.5}]}, {"species": "NH₃", "spin": "singlet", "most_positive_proton": {"on": "N", "ωB97M-V_charge_e": 0.304, "B3LYP-D4_bond_length_Å": 1.023}, "ωB97M-V_most_negative_donor's_charge_e": -0.91, "ωB97M-V_levels_eV": {"highest filled": -10.225, "lowest empty": 1.528}, "ωB97M-V_dipole_D": 2.06, "ωB97M-V_SMD_solvation_energy_kJ_per_mol": -13.8, "CCSD_T1_diagnostic": 0.0081, "B3LYP-D4_zero_point_energy_kJ_per_mol": 88.7, "symmetry_number": 3, "searched": {"relaxations by the learned potential": 88, "constitutions ranked by DFT": 1, "forms that DFT began to relax": 1}, "its_clusters_with_outer_waters": [{"hydrogen_bonds_given_to_the_outer_waters": 0, "hydrogen_bonds_taken_from_them": 1, "ωB97M-V_charge_on_them_e": -0.11, "ωB97M-V_chemical_potential_less_that_with_no_outer_waters_kJ_per_mol": 13.4}, {"hydrogen_bonds_given_to_the_outer_waters": 0, "hydrogen_bonds_taken_from_them": 1, "ωB97M-V_charge_on_them_e": -0.12, "ωB97M-V_chemical_potential_less_that_with_no_outer_waters_kJ_per_mol": 7.4}, {"hydrogen_bonds_given_to_the_outer_waters": 1, "hydrogen_bonds_taken_from_them": 1, "ωB97M-V_charge_on_them_e": -0.1, "ωB97M-V_chemical_potential_less_that_with_no_outer_waters_kJ_per_mol": 12.0}]}, {"species": "[Rh(NH₃)₃(H₂O)₃]³⁺", "spin": "singlet", "spins_tried": ["singlet"], "coordination_number": 6, "shape": "octahedral", "opposite_each_other": ["H₂O and NH₃", "H₂O and NH₃", "H₂O and NH₃"], "bonds_to_the_centre": [{"donor": "NH₃", "B3LYP-D4_lengths_Å": [2.032, 2.033, 2.034], "ωB97M-V_bond_orders": [0.52, 0.52, 0.52]}, {"donor": "H₂O", "B3LYP-D4_lengths_Å": [2.104, 2.104, 2.106], "ωB97M-V_bond_orders": [0.27, 0.28, 0.27]}], "ωB97M-V_charges_e": {"Rh": 1.28, "NH₃, on average": 0.38, "H₂O, on average": 0.2}, "most_positive_proton": {"on": "O", "ωB97M-V_charge_e": 0.447, "B3LYP-D4_bond_length_Å": 0.974}, "ωB97M-V_levels_eV": {"highest filled": -11.462, "lowest empty": 0.094}, "ωB97M-V_dipole_D": 2.36, "ωB97M-V_SMD_solvation_energy_kJ_per_mol": -1905.3, "CCSD_T1_diagnostic": 0.0167, "B3LYP-D4_zero_point_energy_kJ_per_mol": 521.9, "symmetry_number": 3, "searched": {"relaxations by the learned potential": 176, "constitutions ranked by DFT": 3, "forms that DFT began to relax": 8}, "B3LYP-D4_harmonic_wavenumbers_cm⁻¹": "89 99 112 137 144 177 187 196 201 215 223 226 244 253 264 407 410 418 518 518 526 605 633 684 768 797 820 822 831 838 852 862 899 1331 1335 1347 1577 1579 1581 1586 1587 1589 1604 1611 1623 3421 3422 3425 3527 3528 3528 3528 3529 3531 3709 3712 3716 3780 3784 3787", "B3LYP-D4_atoms_Å": "Rh 0.000 0.000 0.000; N -0.784 1.019 1.577; H -1.333 0.428 2.211; H -1.399 1.777 1.262; H -0.035 1.447 2.132; N -1.780 -0.925 -0.333; H -2.456 -0.280 -0.758; H -2.212 -1.293 0.522; H -1.665 -1.714 -0.978; N 0.566 -1.511 1.236; H 1.373 -1.237 1.808; H 0.842 -2.338 0.694; H -0.176 -1.806 1.880; O -0.500 1.603 -1.268; O 0.815 -1.082 -1.610; O 1.836 0.964 0.366; H -1.430 1.893 -1.245; H -0.301 1.433 -2.205; H 0.478 -0.809 -2.482; H 1.784 -1.012 -1.670; H 2.615 0.474 0.046; H 1.885 1.839 -0.059", "its_clusters_with_outer_waters": [{"hydrogen_bonds_given_to_the_outer_waters": 12, "hydrogen_bonds_taken_from_them": 2, "ωB97M-V_charge_on_them_e": 0.6, "B3LYP-D4_bonds_to_the_centre_Å": {"NH₃": [2.035, 2.043, 2.043], "H₂O": [2.09, 2.115, 2.116]}, "ωB97M-V_chemical_potential_less_that_with_no_outer_waters_kJ_per_mol": -37.7}], "the_first_cluster's_B3LYP-D4_atoms_Å": "Rh 0.000 0.000 0.000; N -0.919 1.247 1.319; H -1.541 0.741 1.972; H -1.495 1.916 0.799; H -0.240 1.791 1.864; N -1.615 -1.251 0.001; H -2.075 -1.217 -0.916; H -2.310 -0.996 0.712; H -1.358 -2.234 0.183; N 0.896 -0.997 1.541; H 1.441 -0.343 2.111; H 1.553 -1.699 1.190; H 0.242 -1.485 2.174; O -0.938 1.119 -1.495; O 0.979 -1.306 -1.347; O 1.694 1.266 -0.038; H -1.382 0.581 -2.208; H -0.332 1.797 -1.886; H 0.659 -1.336 -2.288; H 1.943 -1.064 -1.377; H 2.493 0.729 -0.278; H 1.565 1.943 -0.769; O 3.892 -2.788 0.623; H 3.845 -2.696 1.586; H 3.073 -3.272 0.366; O 3.493 -0.561 -0.842; H 3.743 -1.331 -0.262; H 4.226 -0.421 -1.459; O 1.498 -3.855 -0.336; H 1.264 -3.021 -0.804; H 1.659 -4.510 -1.033; O -2.721 -0.556 2.728; H -2.183 -1.327 3.029; H -3.401 -0.421 3.404; O 2.415 4.027 -3.900; H 3.361 3.827 -3.823; H 2.165 3.686 -4.774; O -0.958 -4.038 0.858; H -0.063 -4.122 0.448; H -1.431 -4.858 0.651; O 0.921 2.997 -1.847; H 1.461 3.366 -2.588; H 0.681 3.745 -1.244; O -0.990 -2.616 3.157; H -0.790 -3.118 3.961; H -1.012 -3.269 2.415; O -2.194 -0.594 -3.060; H -2.799 -0.289 -3.753; H -1.441 -1.025 -3.527; O 0.205 -1.592 -3.909; H 0.678 -1.043 -4.555; H 0.325 -2.507 -4.211; O 1.416 3.089 2.033; H 2.148 3.386 2.594; H 1.798 2.433 1.412; O 0.336 4.789 0.125; H -0.610 4.888 0.310; H 0.691 4.253 0.875"}], "run_times": ["a search by a learned potential (OrbMol-v2, with a cheap continuum), with single points and forces by B3LYP-D4 in C-PCM water in PySCF, 2 runs (21 to 22 atoms): 165 to 199 s each on 8 vCPUs (AMD EPYC, Intel Xeon).", "relaxation of the likeliest forms by B3LYP-D4 in C-PCM water, in PySCF, 2 runs (21 to 22 atoms): 581 to 662 s each on 8 vCPUs (AMD EPYC).", "a search by a learned potential (OrbMol-v2, with a cheap continuum), with single points by B3LYP-D4 in C-PCM water in PySCF, 2 runs (3 to 4 atoms): 18 to 19 s each on 8 vCPUs (AMD EPYC, Intel Xeon).", "relaxation of the likeliest forms by B3LYP-D4 in C-PCM water, in PySCF, 2 runs (3 to 4 atoms): 17 to 23 s each on 4 vCPUs (AMD EPYC).", "vibrations by B3LYP-D4 in C-PCM water, in PySCF, 2 runs (3 to 4 atoms): 5 to 7 s each on 4 vCPUs (AMD EPYC).", "def2-TZVPD single points in PySCF, in four functionals in SMD water, and in ωB97M-V also in C-PCM and a vacuum, 8 runs (3 to 22 atoms): 11 to 598 s each on 4 vCPUs (AMD EPYC, Intel Xeon).", "vibrations by B3LYP-D4 in C-PCM water, in PySCF, 2 runs (21 to 22 atoms): 346 to 378 s each on 16 vCPUs (AMD EPYC, Intel Xeon).", "a search of outer waters by a learned potential (OrbMol-v2, with a cheap continuum), 5 runs (40 to 58 atoms): 514 to 1,300 s each on 32 vCPUs (AMD EPYC).", "relaxation with outer waters by B3LYP-D4 in C-PCM water, in PySCF, 5 runs (40 to 58 atoms): 252 to 964 s each on 16 vCPUs (AMD EPYC, Intel Xeon).", "vibrations with outer waters by B3LYP-D4 in C-PCM water, in PySCF, 7 runs (40 to 58 atoms): 763 to 3,213 s each on 32 vCPUs (AMD EPYC, Intel Xeon).", "def2-TZVPD single points in PySCF, in three functionals in SMD water, 2 runs (57 to 58 atoms): 1,164 to 1,279 s each on 16 vCPUs (AMD EPYC).", "def2-TZVPD single points in PySCF, in three functionals in SMD water, 3 runs (40 atoms): 663 to 699 s each on 8 vCPUs (AMD EPYC)."]}